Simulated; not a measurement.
{"formula": "TaNbIr2", "space_group": "P4/mmm", "property": "electric field gradients and quadrupole couplings", "method": {"name": "r²SCAN", "program": "dft", "known_error": "These runs use's own PAW data, which differ from the ground state's."}, "notes": ["The gradients are for atoms at rest. Vzz is the tensor's principal value of largest size. A coupling is the size of eQVzz/h, for the isotope's tabulated quadrupole moment Q (Stone, IAEA, INDC(NDS)-0833, 2021).", "Spin–orbit coupling is left out, which can move the gradients at and beside Ta and Ir. In our tests it moved some heavy elements' by next to nothing, and Bi's in Bi₂Se₃ by over half."], "caution": "Some of these results are doubtful; see the notes after them.", "values": {"sites": {"Ta": {"Vzz_1e21_V_per_m2": 0.4, "asymmetry": 0.0, "isotope": "181Ta", "quadrupole_coupling_size_MHz": 30.6, "highest_NQR_line_MHz": 6.56}, "Nb": {"Vzz_1e21_V_per_m2": -0.25, "asymmetry": 0.0, "isotope": "93Nb", "quadrupole_coupling_size_MHz": 1.94, "highest_NQR_line_MHz": 0.323}, "Ir": {"Vzz_1e21_V_per_m2": 4.33, "asymmetry": 0.0, "Vzz_axis": "along c", "isotope": "191Ir", "quadrupole_coupling_size_MHz": 85.3, "highest_NQR_line_MHz": 42.7}}}, "structure": {"cell": {"a": 2.868, "c": 7.707}, "sites": [["Ta", "1a", 0, 0, 0], ["Nb", "1b", 0, 0, 0.5], ["Ir", "2h", 0.5, 0.5, 0.2469]], "relaxed_in": "r²SCAN", "starting_structure": "a calculated one from the Alexandria database"}, "ground_state": {"method": "r²SCAN", "program": "dft", "energy_above_hull_meV_per_atom": 15, "magnetic_order": "none"}, "notes_on_the_results": {"notes": ["By Löwdin's projections in the DFT code, Ir's d orbitals hold 7.91 electrons, and dxy + dx²−y² − (dxz + dyz)/2 − dz² is 0.00, with z along the axis of Vzz. These counts move charge from anions to cations, so they compare only between sites with like neighbours, and to about 0.03 electron. A positive imbalance makes Vzz more positive, but uneven p orbitals, which aren't counted, often outweigh it.", "The gradient at Ir is less sure than the known error says.", "At Ta and Nb, a coarser mesh of k-points may change the gradient by up to a quarter, or by 0.04 × 10²¹ V/m² where it is small."]}, "run_times": {"this_property": ["r²SCAN single point with electric field gradients (4 atoms, 15,680 k-points): 3.4 min on 4 vCPUs (Intel Xeon).", "r²SCAN single point with electric field gradients on a coarser k-mesh as a check (4 atoms, 6,174 k-points): 30 s on 4 vCPUs (Intel Xeon).", "r²SCAN single point (4 atoms, 3,380 k-points): 18 s on 4 vCPUs (AMD EPYC).", "Together these used 17 vCPU-minutes."]}}